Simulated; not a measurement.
{"property": "XPS core-level shifts at a defect", "host": "crystalline InGaZnO₄, with Ga and Zn ordered in rows", "formula": "InGaZnO4", "space_group": "P2/m", "defect": "an interstitial H", "symbol": "H_i(+1)", "charge": 1, "series": ["Core-level shifts of the host's atoms around an interstitial guest in crystalline InGaZnO₄, with Ga and Zn ordered in rows"], "method": "Every value is calculated by DFT, and not measured, in the plane-wave PAW program VASP 6.6.1. The cell has 168 sites, on a lattice from r²SCAN in our DFT code, with one mean-value k-point, a cutoff of 410 eV, a finer grid for the density than usual and the PAW files Ga_d_GW, H, In_d, O and Zn. The start is the lowest state of this charge in an earlier search of many sites, shapes and spins, in r²SCAN and HSE06. Its relaxation is in the meta-GGA r²SCAN, as a closed shell. That state's bonds, charges and core levels are used to choose at most three atoms, within 5.5 Å of the defect. On that structure, r²SCAN, the screened hybrid HSE06 and the GGA PBEsol give each one's binding energy as the difference of two total energies (ΔSCF), without and with a whole core hole. Its electron leaves the cell, the valence electrons relax, and the atoms and the other core electrons are held. The hole has no spin, and there is no spin–orbit coupling. Such an energy holds a constant of the PAW file, so only its shift is given, from a reference in the same supercell. Our own code aligns each cell with the perfect one by its far atoms' core levels, and takes out the potential of a charged defect's images, as Kumagai and Oba's point charges (Phys. Rev. B 89, 195205) in the crystal's calculated static permittivity. Bader charges are from critic2, with the smooth valence density summed in the whole density's basins, so they can differ from all-electron ones. The warm-ups start from neutral atoms' density, which in a charged cell draws a harmless warning from VASP's mixer (BRMIX).", "definitions": "A positive shift is to a higher binding energy. It's that between two peaks of one sample, with one Fermi level, in the limit of few defects. A defect that moves the Fermi level also moves all the peaks together, which isn't counted. A charged defect's own potential is counted, with no screening by free carriers or by a nearby defect of the other sign. The initial-state part is from the Kohn–Sham core level in the ground state, and the screening part is the rest, which is negative where the electrons screen the hole better than at the reference. The final state is the one that an SCF with a closed shell reached, and there are no satellites, widths or intensities. Few atoms lie beside a dilute defect, so a shift doesn't show that its peak could be seen. A small v is a vacancy.", "lab_check": "This method missed its lab check, whose mark was a mean miss of 25%. On 36 shifts of a host's atom with one or two known bonds changed, r²SCAN's mean miss was 0.63 eV, or 56% of the measured shifts' mean size (59% in HSE06 and 52% in PBEsol). Of the 34 that were measured at 0.3 eV or more, it gave 33 the right sign and 1 almost no shift, but it gave the smaller shift of Si–H in silicon the wrong sign. All are lines of O, C, Si, Ge or As, so no metal's line was checked, and none was measured at a lone defect in a bulk crystal. They are of the same bond at a surface, at an interface or in a film, where its strain, screening and charge differ. Our shift was too large in 13 of the 14 where our defect was charged (mostly O–H), and too small in 15 of the 22 where it was neutral. On 6 shifts between two forms of a guest, mostly in heavily doped or implanted samples, r²SCAN's mean miss was 2.55 eV (89%), with every sign right. Most of that miss is from two shifts in SiO₂ between forms of opposite charge, which it made about 2.5 times too large.", "known_error": "In our tests in r²SCAN, a cell about twice as large moved 35 shifts at 16 charged defects by a mean 0.02 eV (1.5% of their mean size) and at most 0.08, and 12 shifts at 6 neutral ones by a mean 0.04 eV (6%) and at most 0.15, at a deep defect in silicon. A cutoff of 600 eV with harder PAW files for the light elements moved 20 shifts by a mean 0.01 eV (0.7%). Like atoms' core levels in the perfect cells differ by up to 0.04 eV, and mostly by under 0.01, so a shift of under 0.1 eV means little. Searching 61 defects again, with three times the random moves, found a lower state at 7 of their 183 stable charges (4%).", "notes": ["H has no core level."], "lines": [{"line": "O 1s", "atom": "O2", "which": "an O that is bonded to H, and is on or near a site of its own, 1.0 Å from the nearest part of the defect", "neighbours_in_r²SCAN": "1 H at 0.97 Å, 1 Ga at 1.94 Å and 2 Zn at 2.08 to 2.09 Å", "Bader_charge_in_r²SCAN_e": -1.31, "against": "the line of O on the same kind of site in the perfect crystal", "shift_eV": {"r²SCAN": 2.32, "HSE06": 2.36, "PBEsol": 2.1}, "shift_from_the_mean_line_of_all_its_sites_eV": {"r²SCAN": 2.39, "HSE06": 2.43, "PBEsol": 2.19}, "agreement_between_methods": "The three methods agree on the sign. They span 0.26 eV, or 12% of their mean size.", "parts_in_r²SCAN_eV": {"initial_state": 1.72, "screening": 0.6}, "alignment_and_images_included_in_r²SCAN_eV": 0.29, "reference_sites_in_r²SCAN": [{"is_this_atom's": true, "share": 0.25, "neighbours": "2 Ga at 1.88 to 2.15 Å and 2 Zn at 1.97 to 1.98 Å", "Bader_charge_e": -1.3, "shift_from_the_mean_eV": 0.07}, {"share": 0.25, "neighbours": "2 Ga at 1.89 to 1.90 Å and 2 Zn at 1.99 to 2.34 Å", "Bader_charge_e": -1.3, "shift_from_the_mean_eV": 0.27}, {"share": 0.25, "neighbours": "1 Zn at 1.98 Å and 3 In at 2.15 to 2.17 Å", "Bader_charge_e": -1.28, "shift_from_the_mean_eV": -0.24}, {"share": 0.25, "neighbours": "1 Ga at 1.94 Å and 3 In at 2.21 to 2.23 Å", "Bader_charge_e": -1.3, "shift_from_the_mean_eV": -0.1}]}, {"line": "Zn 2p", "atom": "Zn5", "which": "of the Zn at and around the defect, the one with the largest initial-state shift, which is on or near a site of its own, 2.2 Å from the nearest part of the defect", "neighbours_in_r²SCAN": "5 O at 1.93 to 2.26 Å", "Bader_charge_in_r²SCAN_e": 1.33, "against": "the line of Zn in the perfect crystal", "shift_eV": {"r²SCAN": 0.66, "HSE06": 0.68, "PBEsol": 0.62}, "agreement_between_methods": "The three methods agree on the sign. They span 0.06 eV, or 9% of their mean size.", "parts_in_r²SCAN_eV": {"initial_state": 0.65, "screening": 0.01}, "alignment_and_images_included_in_r²SCAN_eV": 0.28, "reference_sites_in_r²SCAN": [{"neighbours": "5 O at 1.97 to 2.34 Å", "Bader_charge_e": 1.33}]}, {"line": "Ga 2p", "atom": "Ga19", "which": "of the Ga at and around the defect, the one with the largest initial-state shift, which is on or near a site of its own, 3.6 Å from the nearest part of the defect", "neighbours_in_r²SCAN": "4 O at 1.85 to 1.88 Å", "Bader_charge_in_r²SCAN_e": 1.9, "against": "the line of Ga in the perfect crystal", "shift_eV": {"r²SCAN": 0.6, "HSE06": 0.61, "PBEsol": 0.58}, "agreement_between_methods": "The three methods agree on the sign. They span 0.03 eV, or 5% of their mean size.", "parts_in_r²SCAN_eV": {"initial_state": 0.61, "screening": -0.01}, "alignment_and_images_included_in_r²SCAN_eV": 0.27, "reference_sites_in_r²SCAN": [{"neighbours": "5 O at 1.88 to 2.15 Å", "Bader_charge_e": 1.93}]}], "structure_in_r²SCAN": {"shape": "One H lies between the sites, with 1 O at 0.97 Å.", "largest_force_eV_per_Å": 0.03, "triplet_above_the_closed_shell_at_this_structure_and_k_point_eV": 2.57, "nearest_and_most_shifted_atoms": {"columns": "atom, x, y and z (Å from the defect's middle), Bader charge (e), and initial-state shift (eV; Ga 2p, In 3d, O 1s and Zn 2p) from its own site in the perfect crystal, or for one of the defect's own atoms from its reference", "rows": ["H1 0.000 0.000 0.000 +0.62 –", "O2 -0.113 -0.068 -0.964 -1.31 +1.72", "O3 -0.031 1.823 1.080 -1.29 +0.33", "O4 1.566 -0.944 1.081 -1.29 +0.33", "Zn5 -0.058 2.018 -0.924 +1.33 +0.65", "O6 -1.724 -1.001 0.978 -1.30 +0.26", "Zn7 1.719 -1.061 -0.923 +1.33 +0.65", "Ga8 -1.793 -1.040 -0.970 +1.94 +0.60", "In9 -0.054 -0.035 2.305 +1.91 +0.47", "O10 1.667 2.877 -1.164 -1.30 +0.35", "O11 3.324 0.007 -1.171 -1.30 +0.36", "O12 -3.351 -0.032 -1.202 -1.30 +0.39", "O13 -1.701 -2.895 -1.200 -1.30 +0.39", "O14 -1.780 2.807 -1.301 -1.30 +0.38", "O15 1.542 -2.947 -1.294 -1.30 +0.38", "O16 -1.608 -0.933 -3.054 -1.30 +0.70", "O17 -0.127 1.767 -3.173 -1.30 +0.64", "O18 1.470 -0.995 -3.172 -1.30 +0.65", "Ga19 -0.080 -0.048 -3.647 +1.90 +0.61"]}, "primitive_cell_Å": ["6.6346 0.0248 0.0275", "-1.6479 2.8543 0.0000", "1.6985 0.9806 8.6074"], "supercell_matrix": [[-2, -3, 1], [0, 3, -1], [-1, -3, -1]], "nearest_image_Å": 13.2}, "run_times": ["r²SCAN relaxation in VASP, with core levels and a triplet's single point (169 atoms): 1,964 s on 16 vCPUs (AMD EPYC).", "r²SCAN relaxation of the perfect cell in VASP, with core levels (168 atoms): 1,183 s on 16 vCPUs (AMD EPYC).", "r²SCAN single point in VASP, and its Bader charges in critic2, 2 runs (168 to 169 atoms): 624 to 760 s each on 16 vCPUs (AMD EPYC).", "r²SCAN single points without a core hole and with each, in VASP, from a semilocal warm-up, 4 runs (168 to 169 atoms): 829 to 3,170 s each on 16 vCPUs (AMD EPYC, Intel Xeon).", "HSE06 single point without a core hole, in VASP, from a semilocal warm-up, 2 runs (168 to 169 atoms): 3,449 to 3,777 s each on 16 vCPUs (AMD EPYC).", "HSE06 single point with a core hole, in VASP, from a semilocal warm-up, 9 runs (168 to 169 atoms): 2,192 to 3,857 s each on 16 vCPUs (AMD EPYC, Intel Xeon).", "PBEsol single points without a core hole and with each, in VASP, from a semilocal warm-up, 4 runs (168 to 169 atoms): 487 to 3,202 s each on 16 vCPUs (AMD EPYC, Intel Xeon).", "PBEsol single point without a core hole, in VASP, from a semilocal warm-up (168 atoms): 293 s on 16 vCPUs (AMD EPYC)."]}